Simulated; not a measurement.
{"formula": "C40H16Br2N8O2", "space_group": "C2", "property": "effective masses", "method": {"name": "r²SCAN+rVV10 without spin–orbit coupling or phonons, as the bare bands' conductivity masses, averaged over each edge's carriers at 300 K", "program": "The DFT code and BoltzTraP2 26.3.1"}, "notes": ["A carrier's mass is the harmonic mean over directions.", "The distance to the next band is the least at one k-point, among the states within 0.1 eV of the edge.", "A density-of-states mass gives the effective density of states at 300 K, and can lie under the conductivity mass where a band isn't parabolic.", "Values are capped at 50 mₑ. A heavier mass is only rough, and the interpolation's noise can make it far too light.", "Coordinates of k are in the reciprocal axes of the conventional cell."], "caution": "The crystal's structure or ground state is in some doubt; see the notes after the results.", "values": {"electron_mass_mₑ": 3.6, "electron_masses_by_direction_mₑ": {"along c": 2.0, "along b": 3.2, "normal to the bc plane": "over 50"}, "electron_density_of_states_mass_mₑ": 3.4, "effective_density_of_conduction_states_at_300_K_per_cm3": 1.6e+20, "conduction_bottom_at": "Γ", "distance_to_the_next_conduction_band_eV": 0.04, "hole_mass_mₑ": 43, "hole_masses_by_direction_mₑ": {"along c": 25, "along b": 33, "normal to the bc plane": "over 50"}, "hole_density_of_states_mass_mₑ": 11, "effective_density_of_valence_states_at_300_K_per_cm3": 8.7e+20, "valence_top_at": "zone-boundary point k = (1, 0, 0)", "distance_to_the_next_valence_band_eV": 0.27}, "structure": {"cell": {"a": 26.279, "b": 7.173, "c": 8.774, "beta": 100.85}, "sites": [["C", "4c", 0.0285, 0, 0.0074], ["C", "4c", 0.0417, 0.8378, 0.2622], ["C", "4c", 0.0509, 0.0845, 0.8934], ["C", "4c", 0.0615, 0.9215, 0.1389], ["C", "4c", 0.0739, 0.7793, 0.3949], ["C", "4c", 0.0873, 0.2886, 0.4325], ["C", "4c", 0.0904, 0.4132, 0.1767], ["C", "4c", 0.0929, 0.5453, 0.9235], ["C", "4c", 0.1051, 0.0782, 0.8996], ["C", "4c", 0.116, 0.3448, 0.3188], ["C", "4c", 0.1165, 0.9295, 0.1511], ["C", "4c", 0.1192, 0.4793, 0.0701], ["C", "4c", 0.1279, 0.7985, 0.4077], ["C", "4c", 0.1371, 0.0032, 0.026], ["C", "4c", 0.1494, 0.8674, 0.2885], ["C", "4c", 0.1707, 0.3381, 0.3549], ["C", "4c", 0.1739, 0.4772, 0.1076], ["C", "4c", 0.1959, 0.2659, 0.5007], ["C", "4c", 0.1993, 0.4046, 0.2487], ["C", "4c", 0.204, 0.5516, 0.0036], ["H", "4c", 0.0003, 0.821, 0.2522], ["H", "4c", 0.0373, 0.2093, 0.6948], ["H", "4c", 0.0485, 0.414, 0.1505], ["H", "4c", 0.0585, 0.7192, 0.4901], ["H", "4c", 0.121, 0.1382, 0.8051], ["H", "4c", 0.1787, 0.0041, 0.0329], ["H", "4c", 0.1911, 0.8761, 0.2978], ["H", "4c", 0.2411, 0.4035, 0.2761], ["O", "4c", 0.0193, 0.1765, 0.7794], ["N", "4c", 0.0655, 0.2484, 0.5299], ["N", "4c", 0.0709, 0.594, 0.8035], ["N", "4c", 0.2154, 0.2069, 0.6201], ["N", "4c", 0.2292, 0.6146, 0.9217], ["Br", "4c", 0.1704, 0.7211, 0.5961]], "relaxed_in": "r²SCAN+rVV10", "starting_structure": "a measured one from the Crystallography Open Database"}, "ground_state": {"method": "r²SCAN+rVV10", "program": "dft", "energy_above_hull_meV_per_atom": 369, "magnetic_order": "none"}, "notes_on_the_results": {"notes": ["Electrons, whose edge lies at Γ: 1.96 mₑ along c, 3.21 along b and 92 normal to the bc plane, with a harmonic mean of 3.61. Their density-of-states mass, with all bands and valleys, is 3.42 mₑ. At the edge's own wavevector, the next band lies 0.11 eV higher. Among the states within 0.1 eV of the edge, that vertical distance falls to about 0.04 eV.", "The valence band comes within 0.02 eV of its top at Γ too.", "Holes, whose edge lies at the zone-boundary point k = (1, 0, 0): 25.4 mₑ along c, 33.4 along b and 4400 normal to the bc plane, with a harmonic mean of 43.2. Their band comes within 0.02 eV of that edge at Γ, where the gap counts as direct. Their density-of-states mass, with all bands and valleys, is 10.7 mₑ. At the edge's own wavevector, the next band lies 0.31 eV lower. Among the states within 0.1 eV of the edge, that vertical distance falls to about 0.27 eV.", "The remaining notes are on the crystal's structure and ground state.", "In our tests on crystals of molecules, so narrow a gap in r²SCAN+rVV10 was typically 25 to 40% narrower than HSE06's, which may itself be too narrow."], "on_the_method": {"known_error": "We have no test on crystals of molecules or on bands as narrow as its electrons' and holes', whose masses depend strongly on the functional, and whose real carriers often hop as small polarons."}}, "run_times": {"this_property": ["r²SCAN+rVV10 single point with band energies, 5 runs (68 atoms, 36 k-points): from 26 s (bands at 25 k-points) to 6.9 min (bands at 320 k-points) on 16 vCPUs, summing to 16 min.", "BoltzTraP2, band interpolation and Boltzmann transport (68 atoms, 4 bands, 165 irreducible k-points): 2 s on 4 vCPUs (AMD EPYC).", "Together these used 4.3 vCPU-hours."]}}